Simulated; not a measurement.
{"formula": "InAl3N4", "space_group": "Cm", "property": "core-level binding energy in X-ray photoemission", "of": {"line": "N 1s"}, "method": {"name": "HSE06 without the valence electrons' spin–orbit coupling, with a core electron taken out of one atom in a supercell of 64 atoms, and the valence electrons relaxed (ΔSCF)", "program": "dft", "known_error": "In our tests without moments, this calculation in HSE06 missed 25 measured lines of B to Ti by 0.45 eV on average, mostly on the low side."}, "notes": ["The hole leaves the supercell charged. The DFT code adds 0.46 eV for its periodic images, with the electrons' permittivity of 4.7 to 5.0 that it gives in r²SCAN.", "Counted from the valence band's top, an energy tells as much of that top as of the atom's charge, and a spectrum that is counted from the Fermi level would lie higher.", "The sites of N are numbered as the structure lists them, and a value without a site is the mean over its atoms.", "The energies are the calculation's own, with no measured line to set their scale. In the supercell, the DFT code's search for a lower state of the electrons was off. Satellites, vibrations and surfaces are left out.", "The remaining notes are on the crystal's structure and ground state.", "The gap in r²SCAN is typically 20 to 30% too narrow, by our tests."], "values": {"binding_energy_from_the_valence_band_top_eV": 394.24, "binding_energy_from_the_valence_band_top_by_site_eV": {"N1": 394.31, "N2": 393.93, "N3": 394.49, "N4": 394.23}, "counted_from": "the valence band's top"}, "structure": {"cell": {"a": 11.774, "b": 3.202, "c": 5.575, "beta": 117.84}, "sites": [["In", "2a", 0, 0, 0], ["Al", "2a", 0.2443, 0, 0.5813], ["Al", "2a", 0.4968, 0, 0.5036], ["Al", "2a", 0.7546, 0, 0.0932], ["N", "2a", 0.2037, 0, 0.2049], ["N", "2a", 0.4232, 0, 0.734], ["N", "2a", 0.6861, 0, 0.6944], ["N", "2a", 0.9375, 0, 0.2983]], "relaxed_in": "r²SCAN", "starting_structure": "an ordered model of a disordered alloy, made by putting other elements into a structure from the Materials Project or the Crystallography Open Database and relaxing it with the learned potential PET-OMat"}, "ground_state": {"method": "r²SCAN", "program": "dft", "energy_above_hull_meV_per_atom": 85, "magnetic_order": "none"}, "notes_on_the_results": {"notes": ["The same calculation in plain r²SCAN gives a mean of 395.24 eV. Part of that difference is the core's own, and alike in all of the element's crystals."]}, "run_times": {"this_property": ["HSE06 single point (8 atoms, 64 k-points): 11 s on 16 vCPUs (AMD EPYC).", "r²SCAN DFPT permittivity and Born charges with their ground state (8 atoms, 192 k-points, further k-points of its own for the field's response): 13 s on 16 vCPUs (AMD EPYC).", "pydefect, image-charge correction: 1 s on 4 vCPUs (Intel Xeon).", "HSE06 ΔSCF core-level binding energy from a ground state and a spin-polarised core-hole run, 4 runs (64 atoms, 8 k-points): 13 to 17 min each on 16 vCPUs (AMD EPYC), summing to 62 min.", "r²SCAN single point (8 atoms, 64 k-points): 5 s on 4 vCPUs (AMD EPYC).", "r²SCAN ΔSCF core-level binding energy from a ground state and a spin-polarised core-hole run, 4 runs (64 atoms, 8 k-points): 42 to 54 s each on 16 vCPUs (AMD EPYC), summing to 3.2 min.", "Together these used 17 vCPU-hours."]}}